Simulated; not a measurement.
{"material": "Pm-3m CoAl(110) on Pm-3m LaB₆(111)", "family": "joints between two conductors", "design": {"substrate": "LaB6", "film": "CoAl", "fit": 1}, "method": "One abrupt interface between two stoichiometric slabs in vacuum, at 0 K, with the film strained to the substrate. Indices are on the axes of each space group's standard setting. Each crystal was relaxed beforehand in r²SCAN+rVV10 in VASP. The learned potential PET-MAD ranked its faces and endings, and with D3 chose the arrangement, and but for magnetic metals and some other magnets set the film's thinning and inner displacements and each slab's far face, which DFT holds as they are. r²SCAN+rVV10 in our DFT code (PAW, 480 eV, dipole correction) relaxed up to 6 Å on each side of the interface, and the same atoms of each slab alone, for up to three pairs of endings. The values are those of the pair with the highest work of separation less the cost of its two cuts, which is the potential's less what the bare slabs gain in DFT.", "check_against_measurements": {"summary": "The works were compared with published values for 30 pairs. The 6 pairs of solid elements, whose values rest on estimated surface energies, were 0.27 J/m² off (root mean square), but the 24 of a metal on a carbide, nitride or boride, mostly measured as liquid drops and then raised by 28% (the median by which the solid metals' calculated surface energies exceed their liquids' measured surface tensions), were 1.3 J/m² too high on average, and their differences hardly beat predicting none (1.15 against 1.26 J/m²). The work functions of 41 faces, nearly all of elements, were 0.31 eV off, and 0.11 eV too low on average. Works between other compounds, and the distance, are unchecked. About a fifth of the library was added after this comparison: most of its magnets, ordered alloys and semimetals, every crystal of over 24 atoms, and those with Pr, Nd or a noble gas.", "properties": {"work of separation": {"bar": "missed, with an error in a change of 1.18 J/m², against a bar of 0.45 and 1.44 for predicting no change", "least_change_taken_as_resolved": "1.45 J/m²"}, "contact potential": {"bar": "missed, with an error in a change of 0.41 eV, against a bar of 0.30 and 0.82 for predicting no change", "least_change_taken_as_resolved": "0.45 eV"}}}, "warnings": ["Nothing tests how far the two crystals would react in time, or whether this interface could be grown. Other faces, endings or oxygen contents can give very different values."], "substrate": {"formula": "LaB6", "space_group": "Pm-3m", "lattice_lengths_A": [4.148, 4.148, 4.148], "face": "(111)", "cells_in_the_ending": 1, "outer_planes_before_relaxing": "B₃, La at 0.5 Å, B₃ at 1.0 Å, B₃ at 2.4 Å", "on_the_relaxed_bare_face": "each element's outermost atom lies at a depth of 0.0 Å for B and 0.4 Å for La", "bare_work_function_eV": 3.91}, "film": {"formula": "CoAl", "space_group": "Pm-3m", "lattice_lengths_A": [2.817, 2.817, 2.817], "face": "(110)", "cells_in_the_ending": 1, "outer_planes_before_relaxing": "CoAl, CoAl at 2.0 Å", "on_the_relaxed_bare_face": "each element's outermost atom lies at a depth of 0.0 Å for Al and 0.2 Å for Co", "note": "The lattice lengths are the unstrained crystal's, and the bare levels the strained film's.", "bare_work_function_eV": 4.95}, "fit": "8 cells of CoAl(110) on 3 of LaB₆(111), with [001] along [10-1], in 89.4 Å² and 201 atoms; the film is strained by +4.1% and −4.3% in the plane and −0.4% along its normal", "values": {"work_of_separation_J_per_m2": 2.28, "shortest_distance_across_A": 2.04, "contact_potential_eV": 1.04}, "standard_errors": {}, "definitions": {"work_of_separation_J_per_m2": "The energy to part the interface into two relaxed slabs, with the film still strained.", "shortest_distance_across_A": "The shortest distance between an atom of the substrate and one of the film.", "contact_potential_eV": "The film's work function less the substrate's, on the bare faces that join."}, "search": ["the learned potential PET-MAD, with D3's dispersion, relaxed 32 placings, and has a work of separation of 2.37 J/m² for this one", "LaB₆ ends, before relaxing and in one cell of its face, in B₃, La at 0.5 Å, B₃ at 1.0 Å, B₃ at 2.4 Å", "CoAl ends, before relaxing and in one cell of its face, in CoAl, CoAl at 2.0 Å"], "other_endings": [], "bonding": "shortest distance across 2.04 Å (Co–B, the film's atom first); contacts within 1.17 times their covalent radii and 0.7 Å of both atoms' shortest: Co–B 12.3 per nm² at 2.04–2.45 Å, Al–B 6.7 per nm² at 2.17–2.32 Å, Al–La 2.2 per nm² at 2.92–2.98 Å, Co–La 2.2 per nm² at 2.94–2.96 Å", "structure": {"cell_A": [[5.866, 0.0, 0.0], [-2.933, 15.24, 0.0], [0.0, 0.0, 35.84]], "symbols": "B B B La B B B B B B La B B B B B B La B B B B B B La B B B B B B La B B B B B B La B B B B B B La B B B B B B La B B B B B B La B B B B B B La B B B B B B La B B B B B B La B B B B B B La B B B B B B La B B B B B B La B B B Co Al Co Al Co Al Co Al Co Al Co Al Co Al Co Al Co Al Co Al Co Al Co Al Co Al Co Al Co Al Co Al Co Al Co Al Co Al Co Al Co Al Co Al Co Al Co Al Co Al Co Al Co Al Co Al Co Al Co Al Co Al Co Al Co Al Co Al Co Al Co Al Co Al Co Al Co Al Co Al Co Al Co Al Co Al Co Al Co Al Co Al Co Al Co Al", "substrate_atoms": 105, "positions_from_the_learned_potential_A": [[5.06, 0.46, 6.78], [2.94, 4.15, 6.78], [0.81, 0.46, 6.78], [-0.01, 3.38, 7.19], [3.8, 1.2, 7.51], [2.93, 2.69, 7.5], [2.07, 1.2, 7.51], [2.06, 2.2, 8.99], [2.93, 0.69, 8.99], [3.8, 2.2, 8.99], [-2.93, 15.23, 9.54], [0.88, 2.88, 9.96], [-0.0, 4.4, 9.97], [4.99, 2.88, 9.96], [4.99, 3.9, 11.41], [-0.0, 2.37, 11.41], [0.88, 3.9, 11.41], [2.93, 1.69, 11.89], [3.79, 4.57, 12.36], [-0.0, 1.01, 12.39], [2.04, 4.58, 12.35], [4.99, 0.52, 13.83], [2.89, 4.07, 13.77], [0.88, 0.52, 13.82], [-0.05, 3.39, 14.47], [3.8, 1.25, 14.8], [2.87, 2.74, 14.76], [2.03, 1.23, 14.79], [1.99, 2.26, 16.27], [2.95, 0.74, 16.23], [3.74, 2.29, 16.23], [0.09, 0.05, 16.56], [0.82, 2.93, 17.44], [-0.18, 4.53, 17.41], [4.78, 3.05, 17.29], [2.13, 5.54, 6.78], [0.0, 9.23, 6.78], [3.74, 5.54, 6.78], [2.93, 8.46, 7.19], [0.86, 6.28, 7.51], [0.0, 7.77, 7.5], [-0.86, 6.28, 7.51], [-0.87, 7.28, 8.99], [0.0, 5.77, 8.99], [0.87, 7.28, 8.99], [2.94, 5.07, 9.54], [3.81, 7.96, 9.96], [2.93, 9.48, 9.97], [2.05, 7.96, 9.96], [2.05, 8.98, 11.41], [2.93, 7.45, 11.41], [3.81, 8.98, 11.41], [0.0, 6.77, 11.89], [0.89, 9.66, 12.39], [2.91, 6.09, 12.35], [-0.87, 9.67, 12.4], [2.0, 5.59, 13.75], [0.02, 9.14, 13.8], [3.76, 5.59, 13.76], [2.91, 8.44, 14.48], [0.8, 6.23, 14.73], [-0.05, 7.77, 14.76], [-0.94, 6.25, 14.73], [-0.97, 7.24, 16.18], [-0.08, 5.73, 16.18], [0.8, 7.23, 16.17], [2.83, 5.07, 16.45], [3.71, 7.8, 17.24], [2.84, 9.31, 17.35], [1.95, 7.83, 17.21], [-0.81, 10.62, 6.78], [2.94, 14.31, 6.78], [0.81, 10.62, 6.78], [-0.01, 13.54, 7.19], [-2.07, 11.36, 7.51], [2.93, 12.85, 7.5], [2.07, 11.36, 7.51], [2.06, 12.36, 8.99], [2.93, 10.85, 8.99], [-2.07, 12.36, 8.99], [0.0, 10.15, 9.54], [0.88, 13.04, 9.96], [-0.0, 14.56, 9.97], [-0.88, 13.04, 9.96], [-0.88, 14.06, 11.41], [-0.0, 12.53, 11.41], [0.88, 14.06, 11.41], [2.93, 11.85, 11.89], [-2.05, 14.73, 12.4], [0.02, 11.19, 12.41], [2.06, 14.72, 12.42], [-0.83, 10.66, 13.85], [2.99, 14.21, 13.85], [0.94, 10.67, 13.83], [0.08, 13.53, 14.59], [-1.97, 11.31, 14.9], [3.07, 12.84, 14.88], [2.15, 11.34, 14.86], [2.18, 12.37, 16.3], [2.98, 10.78, 16.36], [-1.92, 12.29, 16.43], [0.11, 10.12, 16.52], [1.08, 13.16, 17.26], [0.25, 14.66, 17.23], [-0.63, 12.99, 17.45], [3.96, 6.63, 28.92], [2.5, 8.54, 29.06], [3.96, 8.53, 26.98], [2.49, 6.63, 27.03], [3.96, 6.63, 25.04], [2.5, 8.53, 25.05], [3.97, 8.52, 23.06], [2.51, 6.62, 23.04], [4.01, 6.62, 21.02], [2.52, 8.53, 21.06], [3.99, 8.61, 19.07], [2.57, 6.6, 19.05], [3.96, 2.82, 28.92], [2.5, 4.73, 29.06], [3.96, 4.72, 26.98], [2.49, 2.82, 27.03], [3.96, 2.82, 25.04], [2.5, 4.72, 25.05], [3.97, 4.73, 23.06], [2.5, 2.82, 23.09], [3.95, 2.81, 21.13], [2.54, 4.72, 21.04], [4.13, 4.62, 19.02], [2.51, 2.8, 19.06], [1.03, 14.25, 28.92], [2.5, 0.92, 29.06], [3.96, 0.91, 26.98], [-0.44, 14.25, 27.03], [1.03, 14.25, 25.04], [2.5, 0.91, 25.05], [3.95, 0.91, 23.08], [-0.45, 14.25, 23.09], [0.98, 14.24, 21.15], [2.49, 0.93, 21.1], [3.92, 0.88, 19.08], [-0.54, 14.31, 19.21], [1.03, 10.44, 28.92], [-0.44, 12.35, 29.06], [1.03, 12.34, 26.98], [-0.44, 10.44, 27.03], [1.03, 10.44, 25.04], [-0.44, 12.34, 25.05], [1.02, 12.34, 23.09], [-0.44, 10.43, 23.08], [1.05, 10.44, 21.15], [-0.47, 12.35, 21.13], [0.88, 12.31, 19.11], [-0.45, 10.43, 19.33], [1.03, 6.63, 28.92], [-0.44, 8.54, 29.06], [1.03, 8.53, 26.98], [-0.44, 6.63, 27.03], [1.03, 6.63, 25.04], [-0.44, 8.53, 25.05], [1.04, 8.52, 23.06], [-0.42, 6.62, 23.04], [1.07, 6.61, 21.01], [-0.4, 8.5, 21.06], [1.21, 8.6, 19.03], [-0.39, 6.66, 18.86], [1.03, 2.82, 28.92], [-0.44, 4.73, 29.06], [1.03, 4.72, 26.98], [-0.44, 2.82, 27.03], [1.03, 2.82, 25.04], [-0.44, 4.72, 25.05], [1.04, 4.73, 23.06], [-0.44, 2.82, 23.08], [1.06, 2.83, 21.16], [-0.4, 4.73, 21.07], [1.06, 4.65, 19.06], [-0.41, 2.75, 19.3], [-1.9, 14.25, 28.92], [5.43, 0.92, 29.06], [1.03, 0.91, 26.98], [2.49, 14.25, 27.03], [-1.9, 14.25, 25.04], [5.43, 0.91, 25.05], [1.02, 0.92, 23.08], [2.48, 14.25, 23.09], [-1.94, 14.26, 21.14], [5.39, 0.9, 21.12], [0.96, 0.94, 19.2], [2.37, 14.18, 19.21], [-1.9, 10.44, 28.92], [2.5, 12.35, 29.06], [-1.9, 12.34, 26.98], [2.49, 10.44, 27.03], [-1.9, 10.44, 25.04], [2.5, 12.34, 25.05], [-1.92, 12.34, 23.09], [2.49, 10.43, 23.09], [-1.93, 10.44, 21.15], [2.47, 12.35, 21.1], [-1.85, 12.38, 19.09], [2.5, 10.55, 19.13]], "relaxed_positions_A": [[5.06, 0.46, 6.78], [2.94, 4.15, 6.78], [0.81, 0.46, 6.78], [-0.01, 3.38, 7.19], [3.8, 1.2, 7.51], [2.93, 2.69, 7.5], [2.07, 1.2, 7.51], [2.06, 2.2, 8.99], [2.93, 0.69, 8.99], [3.8, 2.2, 8.99], [-2.93, 15.23, 9.54], [0.88, 2.88, 9.96], [-0.0, 4.4, 9.97], [4.99, 2.88, 9.96], [4.99, 3.9, 11.41], [0.0, 2.37, 11.41], [0.88, 3.9, 11.41], [2.93, 1.69, 11.89], [3.8, 4.57, 12.35], [-0.0, 1.01, 12.38], [2.04, 4.58, 12.34], [4.98, 0.51, 13.83], [2.9, 4.06, 13.77], [0.88, 0.51, 13.82], [-0.04, 3.39, 14.31], [3.8, 1.24, 14.8], [2.88, 2.73, 14.75], [2.02, 1.23, 14.8], [2.0, 2.27, 16.27], [2.94, 0.72, 16.22], [3.76, 2.28, 16.23], [0.04, 0.04, 16.58], [0.83, 2.97, 17.42], [-0.15, 4.53, 17.4], [4.84, 3.05, 17.27], [2.13, 5.54, 6.78], [0.0, 9.23, 6.78], [3.74, 5.54, 6.78], [2.93, 8.46, 7.19], [0.86, 6.28, 7.51], [0.0, 7.77, 7.5], [-0.86, 6.28, 7.51], [-0.87, 7.28, 8.99], [0.0, 5.77, 8.99], [0.87, 7.28, 8.99], [2.94, 5.07, 9.54], [3.81, 7.96, 9.96], [2.93, 9.48, 9.97], [2.05, 7.96, 9.96], [2.05, 8.98, 11.41], [2.93, 7.45, 11.41], [3.81, 8.98, 11.41], [0.0, 6.77, 11.89], [0.89, 9.66, 12.38], [2.92, 6.09, 12.34], [-0.87, 9.66, 12.38], [2.02, 5.59, 13.77], [0.02, 9.13, 13.8], [3.78, 5.59, 13.77], [2.92, 8.46, 14.32], [0.82, 6.23, 14.74], [-0.03, 7.77, 14.76], [-0.92, 6.26, 14.73], [-0.95, 7.25, 16.18], [-0.06, 5.73, 16.18], [0.83, 7.25, 16.17], [2.86, 5.07, 16.46], [3.72, 7.81, 17.25], [2.86, 9.33, 17.37], [1.99, 7.83, 17.22], [-0.81, 10.62, 6.78], [2.94, 14.31, 6.78], [0.81, 10.62, 6.78], [-0.01, 13.54, 7.19], [-2.07, 11.36, 7.51], [2.93, 12.85, 7.5], [2.07, 11.36, 7.51], [2.06, 12.36, 8.99], [2.93, 10.85, 8.99], [-2.07, 12.36, 8.99], [0.0, 10.15, 9.54], [0.88, 13.04, 9.96], [-0.0, 14.56, 9.97], [-0.88, 13.04, 9.96], [-0.88, 14.06, 11.41], [0.0, 12.53, 11.41], [0.88, 14.06, 11.41], [2.93, 11.85, 11.89], [-2.05, 14.73, 12.39], [0.02, 11.19, 12.39], [2.05, 14.71, 12.4], [-0.85, 10.66, 13.83], [2.96, 14.2, 13.85], [0.92, 10.67, 13.82], [0.04, 13.54, 14.45], [-2.0, 11.3, 14.86], [3.04, 12.85, 14.86], [2.12, 11.32, 14.84], [2.14, 12.34, 16.29], [2.96, 10.77, 16.33], [-1.95, 12.29, 16.38], [0.06, 10.14, 16.54], [1.03, 13.13, 17.24], [0.17, 14.62, 17.19], [-0.69, 13.0, 17.41], [3.98, 6.62, 29.0], [2.52, 8.53, 29.15], [3.98, 8.52, 27.07], [2.51, 6.62, 27.12], [3.98, 6.62, 25.13], [2.52, 8.53, 25.13], [3.99, 8.51, 23.12], [2.53, 6.62, 23.11], [4.03, 6.61, 21.07], [2.54, 8.52, 21.12], [3.99, 8.62, 19.1], [2.6, 6.6, 19.09], [3.98, 2.81, 29.0], [2.52, 4.72, 29.15], [3.98, 4.71, 27.07], [2.51, 2.81, 27.12], [3.98, 2.81, 25.13], [2.52, 4.72, 25.13], [3.99, 4.72, 23.12], [2.52, 2.82, 23.16], [3.98, 2.81, 21.18], [2.56, 4.71, 21.08], [4.19, 4.62, 19.04], [2.53, 2.79, 19.14], [1.05, 14.24, 29.0], [2.52, 0.91, 29.15], [3.98, 0.9, 27.07], [-0.42, 14.24, 27.12], [1.05, 14.24, 25.13], [2.52, 0.91, 25.13], [3.97, 0.91, 23.15], [-0.43, 14.24, 23.17], [1.0, 14.24, 21.2], [2.5, 0.92, 21.16], [3.95, 0.86, 19.14], [-0.52, 14.29, 19.22], [1.05, 10.43, 29.0], [-0.42, 12.34, 29.15], [1.05, 12.33, 27.07], [-0.42, 10.43, 27.12], [1.05, 10.43, 25.13], [-0.42, 12.34, 25.13], [1.04, 12.33, 23.16], [-0.42, 10.42, 23.16], [1.07, 10.42, 21.22], [-0.44, 12.35, 21.19], [0.87, 12.3, 19.14], [-0.43, 10.41, 19.4], [1.05, 6.62, 29.0], [-0.42, 8.53, 29.15], [1.05, 8.52, 27.07], [-0.42, 6.62, 27.12], [1.05, 6.62, 25.13], [-0.42, 8.53, 25.13], [1.06, 8.51, 23.12], [-0.4, 6.62, 23.12], [1.09, 6.61, 21.06], [-0.38, 8.49, 21.11], [1.26, 8.6, 19.05], [-0.37, 6.68, 18.92], [1.05, 2.81, 29.0], [-0.42, 4.72, 29.15], [1.05, 4.71, 27.07], [-0.42, 2.81, 27.12], [1.05, 2.81, 25.13], [-0.42, 4.72, 25.13], [1.06, 4.73, 23.13], [-0.41, 2.82, 23.15], [1.08, 2.83, 21.21], [-0.38, 4.72, 21.12], [1.07, 4.65, 19.07], [-0.39, 2.72, 19.32], [-1.88, 14.24, 29.0], [5.45, 0.91, 29.15], [1.05, 0.9, 27.07], [2.51, 14.24, 27.12], [-1.88, 14.24, 25.13], [5.45, 0.91, 25.13], [1.04, 0.91, 23.15], [2.5, 14.24, 23.16], [-1.92, 14.25, 21.2], [5.42, 0.89, 21.18], [0.98, 0.91, 19.25], [2.4, 14.15, 19.29], [-1.88, 10.43, 29.0], [2.52, 12.34, 29.15], [-1.88, 12.33, 27.07], [2.51, 10.43, 27.12], [-1.88, 10.43, 25.13], [2.52, 12.34, 25.13], [-1.9, 12.33, 23.16], [2.51, 10.42, 23.17], [-1.91, 10.43, 21.22], [2.49, 12.34, 21.16], [-1.82, 12.36, 19.16], [2.52, 10.57, 19.19]], "largest_force_eV_per_A": 0.032}, "run_times": ["structure search with the learned potential PET-MAD and D3 (201 atoms): 475 s on 16 vCPUs (AMD EPYC).", "r²SCAN+rVV10 relaxation of a slab in our DFT code, 3 runs (96 to 201 atoms): 64 to 676 s each on 16 vCPUs (AMD EPYC, Intel Xeon).", "r²SCAN+rVV10 single point of a slab in our DFT code, 3 runs (96 to 201 atoms): 53 to 454 s each on 16 vCPUs (AMD EPYC, Intel Xeon)."]}